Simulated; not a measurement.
{"material": "amorphous SiO₂/largely crystalline HfO₂ with an oxide layer of 50% Al and 50% W", "family": "dipole layers between amorphous silica and largely crystalline hafnia", "design": {"dopant": "Al", "codopant": "W", "share": 50}, "added_cations_1e14_per_cm2": {"Al": 3.63, "W": 3.63}, "method": "Learned potentials made this structure. NEP89 quenched the two films, and PET-MAD relaxed them, and then, with every mass set to 25 u, melted the middle of the stack at 5000 K, held it at 3200 K for 4.5 ps, cooled it to 1400 K in 9 ps and then to 100 K, and relaxed it. r²SCAN at 500 eV (PAW, Γ point, dipole correction) then relaxed it for up to 12 steps, towards 0.12 eV/Å. Atoms tagged 0 stayed where the potentials put them, and those tagged 2 moved as one body. The undoped stacks' and crystalline oxides' values were calculated beforehand in the DFT code, with the same PAW files. A threshold shift is the vacuum step of a blank, which is the same stack with a layer of HfO₂, less this stack's.", "check_against_measurements": "This method missed its check: for six elements, differences between mean shifts were 0.32 V off, where 0.25 was allowed and predicting no change gives 0.44. That supports a large change's direction, and not its size. The other quantities are unchecked. Measured with Al alone, in other stacks: +40 mV for each 10¹⁴/cm² (Suarez-Segovia et al., IEEE Electron Device Letters), and +0.12 V for 0.56 nm of its oxide (Zheng et al., IEEE Transactions on Electron Devices, 2022). No measured shift was compared for W.", "limits": "There is no silicon channel, gate metal or fixed charge, and the layer was put at the interface by hand. The potentials have no explicit long-range electrostatics. PET-MAD's energies favour large dipoles more than r²SCAN's do, so it probably exaggerates differences between layers. The slab's free faces can set its gap. The melt's height is fixed by an assumed volume for each oxide, which the added thickness mostly repeats.", "note": "This is one small glass. Its step scatters from glass to glass by 0.6 to 1.2 V, depending on the layer, so only the mean of many is a prediction. A state's shares are as the DFT code divides it among the atoms, and another division would give other shares.", "zero_of_the_shifts": "The blank only adds HfO₂ to HfO₂, which should shift nothing, yet its vacuum step lies 0.26 ± 0.05 V from that of the stack with no layer, for an unknown cause. So the zero of these shifts is unsure by about that much, and those from the blank were mostly more negative than the measured ones.", "threshold_shift_of_all_cells_V": {"mean": 0.095, "standard_error": 0.073, "cells": 124, "mean_from_the_stack_with_no_layer": 0.362}, "r2SCAN": {"vacuum_step_hafnia_less_silica_eV": -2.178, "slab_gap_eV": 1.986, "highest_filled_state_shares": {"O": 0.95, "Si": 0.03, "Hf": 0.0, "W": 0.0, "Al": 0.01}, "lowest_empty_state_shares": {"O": 0.36, "Si": 0.0, "Hf": 0.06, "W": 0.59, "Al": 0.0}, "threshold_shift_V": 0.551, "largest_force_left_eV_per_angstrom": 0.866, "dopants": {"Al": {"effective_coordination_number": 3.96, "oxygen_bond_angstrom": 1.761, "share_of_its_oxygens_on_Si": 0.5, "share_of_its_oxygens_on_Hf": 0.36}, "W": {"effective_coordination_number": 4.75, "oxygen_bond_angstrom": 1.84, "share_of_its_oxygens_on_Si": 0.26, "share_of_its_oxygens_on_Hf": 0.37}}, "Si_O_Si_bridges": 41, "oxygens_on_one_Si": 14, "O_O_bonds": 0}, "structure_from_the_learned_potentials": {"cell_angstrom": [10.5, 10.5, 30.0], "elements": "O O O Si O Si Si Si O O O O O O Si O Si Si O O O O O O Si O Si O O Si Si Si O Si O O O Si Si O O O O O O O O Si O O O Si O Si O O O O O O Si O Si O Si O Si O Si O Si O O O O O O O Hf O O O O O O Hf Hf Hf O Hf O Hf O O Hf O O O O O O O O O O Hf O O Hf O O O O Hf O Hf Hf O O O O Hf O Hf O O Hf O O O Hf Hf O O Hf Hf Hf Hf O Hf Hf O O Hf O W O O O O O O O Al O O O O W O W Al O O Al O Al O O W", "tags": "10100011111111100111100011000101010111110011101110101110000000100111000011211211212212221111122212121121122211221111222221211221111121222221222111111111111111111111111111", "positions_angstrom": [[4.978, 7.571, 11.752], [4.009, 0.845, 5.951], [1.805, 1.28, 11.783], [4.506, 9.771, 6.066], [3.148, 3.468, 6.418], [2.521, 4.906, 7.014], [3.268, 4.892, 9.936], [8.304, 2.999, 9.283], [6.479, 1.381, 15.568], [9.965, 6.272, 11.119], [0.886, 1.536, 14.342], [0.448, 7.859, 14.554], [1.94, 5.658, 10.352], [8.874, 7.972, 12.747], [6.572, 2.666, 14.595], [4.399, 2.02, 8.311], [7.486, 9.611, 6.257], [5.374, 1.468, 9.535], [3.093, 3.165, 12.836], [4.485, 1.603, 10.95], [4.417, 5.531, 13.409], [7.993, 0.663, 6.116], [10.472, 0.589, 6.5], [8.596, 8.468, 5.843], [4.752, 7.109, 13.301], [7.263, 6.59, 10.971], [9.773, 7.464, 6.398], [3.448, 8.718, 5.354], [9.188, 4.302, 8.528], [3.063, 2.24, 11.425], [3.411, 1.947, 7.013], [8.717, 7.307, 11.272], [0.634, 7.739, 5.509], [0.56, 1.003, 12.875], [2.069, 1.305, 7.671], [0.222, 9.908, 12.896], [1.763, 7.026, 12.428], [8.836, 9.41, 16.468], [1.039, 6.752, 11.07], [8.558, 3.347, 10.847], [2.666, 6.396, 6.306], [0.243, 10.16, 8.896], [8.94, 8.505, 10.169], [2.854, 3.372, 10.3], [8.665, 0.425, 17.032], [9.349, 5.873, 6.326], [5.774, 10.351, 9.608], [9.912, 8.769, 13.735], [1.05, 8.096, 10.163], [8.902, 1.745, 8.394], [6.693, 2.478, 9.388], [9.834, 4.478, 7.039], [4.758, 5.372, 10.455], [8.692, 2.971, 12.432], [9.694, 1.706, 12.359], [1.863, 9.152, 7.194], [10.144, 7.732, 7.975], [6.03, 9.548, 5.484], [9.42, 3.087, 6.234], [0.948, 4.583, 7.188], [9.185, 1.55, 6.794], [3.348, 5.159, 8.372], [5.683, 6.722, 10.538], [7.209, 9.273, 7.82], [2.166, 7.961, 6.08], [5.13, 3.431, 14.668], [10.315, 8.653, 9.3], [9.238, 4.141, 13.392], [1.078, 0.036, 7.556], [4.611, 9.432, 7.663], [5.838, 8.989, 8.618], [5.655, 7.423, 9.006], [8.558, 1.06, 20.694], [1.04, 9.664, 18.897], [1.743, 4.33, 24.593], [3.257, 0.69, 20.584], [0.773, 6.072, 18.95], [4.182, 0.821, 24.643], [7.492, 2.083, 17.177], [8.345, 7.83, 20.681], [1.778, 2.584, 22.637], [6.476, 3.561, 18.49], [1.742, 0.83, 24.59], [6.995, 7.825, 24.594], [0.906, 2.723, 19.16], [5.62, 4.325, 23.12], [0.371, 4.327, 23.118], [8.288, 6.074, 24.218], [0.628, 4.477, 20.997], [7.237, 2.555, 20.338], [2.263, 5.488, 14.678], [2.026, 6.059, 20.513], [6.65, 1.118, 18.734], [4.185, 4.323, 24.644], [5.619, 0.823, 23.121], [9.432, 0.826, 24.646], [3.193, 4.391, 20.6], [1.78, 9.575, 22.636], [5.952, 9.171, 19.185], [9.435, 4.325, 24.643], [3.626, 7.918, 14.169], [8.918, 2.626, 18.676], [9.751, 2.578, 22.828], [3.601, 6.301, 18.966], [9.039, 9.656, 19.252], [8.286, 9.573, 24.219], [9.756, 9.578, 22.83], [4.503, 2.573, 22.83], [7.465, 9.79, 20.52], [8.46, 4.242, 20.655], [7.03, 6.076, 22.634], [9.754, 6.076, 22.824], [0.649, 7.855, 20.877], [4.812, 4.446, 19.2], [5.965, 6.352, 19.086], [10.017, 4.366, 19.3], [8.285, 2.575, 24.221], [4.504, 9.572, 22.828], [7.031, 9.57, 22.637], [6.994, 4.327, 24.59], [1.744, 7.824, 24.587], [10.124, 0.946, 19.162], [1.78, 6.072, 22.631], [9.887, 7.792, 19.201], [5.793, 7.664, 21.098], [4.505, 6.073, 22.828], [0.368, 0.829, 23.12], [5.917, 0.831, 20.987], [0.733, 0.766, 20.916], [5.873, 4.322, 20.91], [2.102, 9.539, 20.573], [2.314, 2.539, 20.529], [9.436, 7.824, 24.64], [3.278, 7.76, 20.952], [0.371, 7.824, 23.115], [5.623, 7.823, 23.121], [3.035, 6.072, 24.216], [3.034, 2.575, 24.219], [4.184, 7.822, 24.644], [7.41, 6.04, 20.505], [3.036, 9.572, 24.218], [7.028, 2.574, 22.638], [6.991, 0.824, 24.59], [4.725, 0.563, 19.086], [5.461, 8.607, 16.016], [6.881, 7.059, 15.736], [3.993, 2.548, 19.11], [7.217, 2.541, 13.113], [4.286, 0.429, 17.097], [8.372, 6.074, 15.407], [2.41, 9.155, 16.166], [7.598, 3.529, 15.589], [6.244, 7.263, 14.011], [1.966, 7.169, 14.101], [10.188, 8.711, 17.097], [7.734, 8.278, 16.922], [8.798, 6.062, 18.928], [2.598, 3.13, 15.619], [4.691, 7.747, 19.625], [0.777, 1.01, 17.105], [4.104, 9.743, 15.723], [0.928, 2.344, 15.879], [5.854, 5.938, 16.502], [8.911, 9.447, 14.856], [1.123, 9.788, 17.118], [4.157, 0.173, 14.29], [9.087, 4.419, 15.106], [10.251, 3.635, 16.155], [3.591, 9.169, 19.011], [3.424, 4.109, 14.326]]}, "structure_after_r2SCAN": {"cell_angstrom": [10.5, 10.5, 30.0], "elements": "O O O Si O Si Si Si O O O O O O Si O Si Si O O O O O O Si O Si O O Si Si Si O Si O O O Si Si O O O O O O O O Si O O O Si O Si O O O O O O Si O Si O Si O Si O Si O Si O O O O O O O Hf O O O O O O Hf Hf Hf O Hf O Hf O O Hf O O O O O O O O O O Hf O O Hf O O O O Hf O Hf Hf O O O O Hf O Hf O O Hf O O O Hf Hf O O Hf Hf Hf Hf O Hf Hf O O Hf O W O O O O O O O Al O O O O W O W Al O O Al O Al O O W", "tags": "10100011111111100111100011000101010111110011101110101110000000100111000011211211212212221111122212121121122211221111222221211221111121222221222111111111111111111111111111", "positions_angstrom": [[5.305, 7.449, 11.74], [4.009, 0.845, 5.951], [1.982, 1.313, 11.734], [4.506, 9.771, 6.066], [3.148, 3.468, 6.418], [2.521, 4.906, 7.014], [3.526, 4.893, 9.922], [8.331, 3.002, 9.256], [7.067, 1.632, 15.644], [10.314, 6.229, 10.987], [1.211, 1.44, 14.306], [0.871, 7.988, 14.602], [2.488, 5.777, 10.714], [9.258, 7.778, 12.76], [6.856, 2.809, 14.597], [4.399, 2.02, 8.311], [7.486, 9.611, 6.257], [5.439, 1.483, 9.484], [3.336, 3.23, 12.735], [4.628, 1.641, 10.928], [4.936, 5.509, 13.525], [7.993, 0.663, 6.116], [10.472, 0.589, 6.5], [8.596, 8.468, 5.843], [5.176, 7.114, 13.325], [7.552, 6.537, 10.862], [9.773, 7.464, 6.398], [3.448, 8.718, 5.354], [9.188, 4.302, 8.528], [3.212, 2.279, 11.35], [3.411, 1.947, 7.013], [9.023, 7.202, 11.249], [0.634, 7.739, 5.509], [0.775, 0.994, 12.833], [2.069, 1.305, 7.671], [0.41, 9.92, 12.792], [1.777, 7.539, 12.328], [9.398, 9.591, 16.358], [1.348, 6.847, 10.985], [8.678, 3.271, 10.802], [2.666, 6.396, 6.306], [0.243, 10.16, 8.896], [9.213, 8.49, 10.273], [2.974, 3.402, 10.231], [9.292, 0.65, 16.708], [9.349, 5.873, 6.326], [5.812, 10.367, 9.583], [10.279, 8.7, 13.658], [1.335, 7.992, 9.846], [8.902, 1.745, 8.394], [6.719, 2.532, 9.338], [9.834, 4.478, 7.039], [5.086, 5.258, 10.321], [8.892, 3.01, 12.377], [9.932, 1.782, 12.428], [1.863, 9.152, 7.194], [10.144, 7.732, 7.975], [6.03, 9.548, 5.484], [9.42, 3.087, 6.234], [0.948, 4.583, 7.188], [9.185, 1.55, 6.794], [3.348, 5.159, 8.372], [5.946, 6.65, 10.47], [7.209, 9.273, 7.82], [2.166, 7.961, 6.08], [5.322, 3.331, 14.65], [10.472, 8.623, 9.264], [9.472, 4.279, 13.186], [1.078, 0.036, 7.556], [4.611, 9.432, 7.663], [5.838, 8.989, 8.618], [5.655, 7.423, 9.006], [9.529, 1.472, 20.622], [1.932, 9.932, 18.756], [2.811, 4.77, 24.469], [4.242, 1.145, 20.428], [1.76, 6.476, 18.844], [5.25, 1.261, 24.519], [8.42, 2.482, 16.937], [9.373, 8.258, 20.572], [2.846, 3.023, 22.512], [7.509, 4.027, 18.346], [2.81, 1.27, 24.466], [8.062, 8.264, 24.47], [1.9, 3.13, 19.049], [6.687, 4.764, 22.996], [1.439, 4.766, 22.994], [9.355, 6.513, 24.094], [1.701, 4.886, 20.884], [8.23, 2.988, 20.182], [2.535, 5.572, 14.287], [3.05, 6.501, 20.37], [7.616, 1.595, 18.604], [5.252, 4.763, 24.52], [6.687, 1.262, 22.997], [10.5, 1.266, 24.522], [4.24, 4.857, 20.44], [2.848, 10.014, 22.512], [6.904, 9.66, 19.037], [10.503, 4.765, 24.519], [4.002, 7.903, 14.081], [9.887, 3.016, 18.599], [10.818, 3.017, 22.704], [4.591, 6.8, 18.839], [9.953, 10.107, 19.109], [9.354, 10.012, 24.095], [10.824, 10.018, 22.706], [5.57, 3.012, 22.706], [8.407, 10.214, 20.396], [9.497, 4.657, 20.588], [8.097, 6.515, 22.51], [10.822, 6.515, 22.7], [1.689, 8.279, 20.776], [5.859, 4.926, 19.003], [6.975, 6.818, 19.026], [11.009, 4.769, 19.24], [9.352, 3.014, 24.096], [5.572, 10.012, 22.704], [8.098, 10.009, 22.513], [8.062, 4.767, 24.466], [2.812, 8.263, 24.463], [11.053, 1.368, 19.14], [2.848, 6.511, 22.507], [10.851, 8.22, 19.121], [6.852, 8.213, 20.967], [5.572, 6.512, 22.703], [1.436, 1.268, 22.996], [6.914, 1.276, 20.863], [1.749, 1.154, 20.803], [6.911, 4.754, 20.76], [3.078, 9.974, 20.418], [3.349, 3.022, 20.38], [10.504, 8.263, 24.516], [4.322, 8.219, 20.873], [1.439, 8.264, 22.991], [6.69, 8.262, 22.996], [4.103, 6.512, 24.092], [4.102, 3.014, 24.095], [5.252, 8.262, 24.52], [8.434, 6.452, 20.394], [4.103, 10.011, 24.094], [8.095, 3.013, 22.514], [8.059, 1.263, 24.466], [5.695, 1.044, 18.938], [6.002, 8.868, 16.041], [7.411, 7.323, 15.722], [5.003, 3.024, 18.963], [7.452, 2.615, 13.101], [4.955, 0.918, 17.028], [8.852, 6.285, 15.296], [3.062, 9.566, 16.054], [7.798, 3.889, 15.414], [6.64, 7.414, 14.034], [2.327, 7.326, 13.928], [10.831, 9.017, 16.994], [8.34, 8.459, 16.938], [9.796, 6.455, 18.843], [2.794, 3.329, 15.517], [5.68, 8.222, 19.527], [1.345, 1.317, 17.085], [4.768, 10.143, 15.756], [1.24, 2.44, 15.707], [6.428, 6.211, 16.579], [9.237, 9.354, 14.771], [1.735, 10.113, 16.994], [4.861, 0.35, 14.199], [9.318, 4.617, 14.867], [10.319, 3.526, 15.893], [4.542, 9.603, 18.893], [3.709, 4.181, 14.197]]}, "run_times": ["melt and quench of 2 cells with the learned potential PET-MAD, 64 runs (170 atoms): 2,884 to 5,459 s each on 4 vCPUs (AMD EPYC).", "r²SCAN relaxation, 127 runs (170 atoms): 126 to 1,342 s each on 16 vCPUs (AMD EPYC, Intel Xeon).", "HSE06 single point, 4 runs (170 atoms): 478 to 1,537 s each on 16 vCPUs (AMD EPYC, Intel Xeon)."]}